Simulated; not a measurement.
{"material": "amorphous In₅₇Al₃₅Zn₈ oxide", "family": "amorphous oxide semiconductors", "design": {"base": "In", "second": "Zn", "second_percent": 8, "third": "Al", "third_percent": 35, "fourth": null, "fourth_percent": 0}, "nominal_atomic_percent": {"Al": 14.23, "In": 23.17, "O": 59.35, "Zn": 3.25}, "method": "One cell of this glass, which learned potentials quenched from the melt and DFT then relaxed. One cell's values scatter about the glass's. Springs kept the hot anions from pairing. So fast a quench leaves more disorder than a real glass has, and the composition may really crystallise or unmix. VASP then calculated the cells in r²SCAN+rVV10 at one k-point, without spin. A cell counts as relaxed if no force is over 0.15 eV/Å. A learned potential proposes how the ions follow a strain or a field, and directions in which it slides are pinned. That can leave one cell's modulus a fifth too high. The moduli are Voigt's averages, an upper bound. Neighbours are counted within 1.32 times the cation's usual distance to its three nearest anions, and their means are over the cations. The mean bond length averages each kind of bond's median. The formation energy is from the elements' crystals and molecules, whose runs had their own cutoff and k-meshes, with no correction. The electrons' responses are plain r²SCAN's. The spectrum is of independent electrons on a finer mesh, with the empty bands raised by HSE06's shift. Tauc's line is fitted where α is 30,000 to 200,000 per cm, and no gap is given where it ends well below the cells' lowest transitions. The index is at 633 nm, from ε∞ in a finite field, with that spectrum's dispersion.", "check_against_measurements": {"summary": "Against measurements on dense films and bulk glasses of oxides and oxynitrides, this method's mean error, and its root-mean-square error in a change, were: density 1% low and 5% (45 cases); Young's modulus 18% low and 21% (29 cases); index 1% high and 3% (34 cases); dielectric constant κ 3% low and 37% (76 cases); Tauc gap 13% low and 23% (31 cases, and 1 with no value). Over amorphous materials of all sorts, they were 1% high and 2% for 50 bond lengths, and 1% high and 13% for 53 coordination numbers. No formation energy or thermal conductivity was compared.", "properties": {"density": {"bar": "met", "least_change_taken_as_resolved": "12%"}, "Young's modulus": {"bar": "missed, with an error in a change of 21% (23% among films), against a bar of 11% and 64% for predicting no change", "least_change_taken_as_resolved": "26%"}, "refractive index": {"bar": "missed, with an error in a change of 4.1% among films, against a bar of 3.5% and 19% for predicting no change", "least_change_taken_as_resolved": "7%"}, "dielectric constant κ": {"bar": "missed, with an error in a change of 37% (45% among films), against a bar of 15% and 90% for predicting no change", "least_change_taken_as_resolved": "57%"}, "mean bond length": {"bar": "missed, with an error in a change of 2.7% among films, against a bar of 2% and 22% for predicting no change", "least_change_taken_as_resolved": "4%"}, "mean coordination number": {"bar": "missed, with an error in a change of 13% (15% among films), against a bar of 10% and 69% for predicting no change", "least_change_taken_as_resolved": "17%"}}}, "atoms_in_the_cell": {"Al": 15, "In": 23, "O": 60, "Zn": 3}, "density_g_per_cm3": 5.586, "youngs_modulus_gpa": 116.905, "mean_coordination": 5.122, "mean_bond_length_angstrom": 2.037, "formation_energy_ev_per_atom": -2.287, "static_dielectric_constant": 15.04, "refractive_index": 1.946, "bulk_modulus_gpa": 101.112, "shear_modulus_gpa": 44.712, "electronic_dielectric_constant": 3.638, "hse06_gap_between_levels_at_gamma_ev": 2.796, "failures": [], "structure_from_the_learned_potential": {"cubic_cell_side_angstrom": 10.831, "positions_angstrom": {"Al": [[9.106, 8.409, 9.751], [10.335, 2.086, 5.302], [9.093, 0.838, 10.166], [8.09, 8.871, 4.939], [3.585, 4.452, 3.27], [2.703, 6.624, 6.57], [5.815, 6.795, 1.345], [7.175, 1.189, 1.661], [3.345, 9.265, 1.517], [4.649, 3.142, 0.744], [4.955, 1.37, 3.85], [6.368, 9.557, 2.27], [6.243, 2.542, 9.427], [10.489, 10.269, 3.877], [2.985, 9.268, 8.256]], "In": [[3.225, 4.135, 8.657], [0.623, 3.216, 10.371], [1.939, 1.613, 2.602], [1.181, 7.581, 3.433], [9.641, 2.801, 2.489], [4.714, 1.306, 7.14], [9.018, 7.561, 2.072], [8.437, 0.01, 7.121], [2.092, 3.609, 5.705], [0.577, 9.341, 0.43], [4.297, 7.162, 3.884], [6.787, 4.168, 3.218], [5.509, 7.046, 8.822], [2.87, 6.087, 0.647], [8.285, 4.938, 0.075], [0.124, 8.411, 6.611], [0.937, 0.853, 8.082], [0.148, 5.737, 8.494], [5.438, 4.638, 6.459], [6.108, 10.055, 9.864], [3.2, 0.721, 10.422], [10.003, 5.582, 5.086], [2.919, 9.878, 5.092]], "O": [[4.429, 10.082, 0.39], [4.844, 6.582, 10.741], [1.754, 5.058, 7.219], [4.644, 8.917, 8.67], [7.105, 4.235, 5.258], [10.343, 1.757, 9.351], [7.215, 10.248, 0.9], [7.671, 0.66, 9.06], [9.998, 7.643, 0.229], [8.467, 4.506, 2.057], [7.31, 9.18, 6.5], [5.122, 8.315, 2.045], [5.053, 1.027, 9.169], [0.013, 1.159, 3.774], [4.817, 3.632, 9.866], [9.017, 10.306, 4.767], [0.899, 2.043, 6.345], [2.248, 8.053, 0.743], [2.184, 2.26, 9.213], [10.306, 6.411, 3.171], [1.99, 10.609, 1.377], [5.879, 0.318, 2.793], [6.843, 5.931, 7.654], [4.029, 4.558, 1.522], [6.308, 2.887, 7.579], [8.884, 1.848, 6.277], [10.542, 9.155, 2.494], [3.388, 2.038, 1.125], [7.389, 8.381, 9.29], [3.086, 10.652, 7.047], [4.944, 3.094, 3.383], [9.753, 10.022, 10.139], [10.141, 4.811, 10.101], [3.771, 3.134, 6.828], [7.686, 2.142, 3.209], [0.876, 9.435, 4.881], [3.888, 5.231, 4.981], [9.847, 7.566, 8.314], [1.107, 6.748, 5.455], [2.218, 3.432, 3.706], [7.479, 8.569, 3.299], [2.685, 6.138, 2.832], [9.634, 4.961, 7.053], [7.684, 3.597, 9.551], [5.766, 5.982, 2.925], [5.754, 1.085, 5.401], [10.157, 3.607, 4.445], [10.422, 10.274, 7.339], [4.098, 5.919, 7.66], [6.196, 2.266, 0.605], [1.876, 5.076, 9.972], [0.593, 2.782, 1.494], [2.965, 8.828, 3.24], [3.708, 7.943, 5.694], [3.307, 0.799, 4.062], [8.81, 1.502, 0.933], [1.919, 10.18, 9.382], [7.475, 6.746, 0.819], [9.131, 7.535, 5.548], [1.977, 7.906, 7.698]], "Zn": [[8.029, 7.394, 7.285], [7.322, 2.241, 5.255], [8.083, 4.028, 7.682]]}}, "structure_relaxed_by_dft": {"cubic_cell_side_angstrom": 10.769, "positions_angstrom": {"Al": [[9.003, 8.394, 9.653], [10.277, 2.075, 5.278], [9.015, 0.892, 10.068], [7.996, 8.828, 4.866], [3.715, 4.436, 3.294], [2.684, 6.602, 6.56], [5.632, 6.472, 1.408], [7.138, 1.112, 1.665], [3.295, 9.206, 1.559], [4.772, 3.219, 0.694], [4.944, 1.312, 3.862], [6.244, 9.423, 2.187], [6.283, 2.422, 9.317], [10.386, 10.217, 3.833], [2.893, 9.226, 8.261]], "In": [[3.256, 4.115, 8.609], [0.633, 3.23, 10.303], [1.942, 1.673, 2.613], [1.195, 7.517, 3.334], [9.572, 2.761, 2.461], [4.632, 1.284, 7.093], [8.866, 7.44, 2.013], [8.328, 10.764, 7.063], [2.074, 3.642, 5.652], [0.499, 9.377, 0.452], [4.373, 7.172, 3.962], [6.786, 4.174, 3.232], [5.463, 7.03, 8.791], [2.805, 6.108, 0.638], [8.186, 4.868, 10.737], [0.091, 8.375, 6.532], [0.945, 0.854, 8.027], [0.126, 5.738, 8.415], [5.482, 4.609, 6.461], [6.008, 10.0, 9.82], [3.173, 0.8, 10.446], [9.922, 5.549, 5.006], [2.86, 9.846, 5.091]], "O": [[4.376, 10.058, 0.464], [4.684, 6.624, 10.657], [1.742, 5.04, 7.201], [4.554, 8.89, 8.64], [7.162, 4.179, 5.267], [10.28, 1.795, 9.259], [7.149, 10.14, 0.87], [7.556, 0.707, 9.0], [9.859, 7.621, 0.203], [8.407, 4.443, 1.973], [7.217, 9.089, 6.436], [5.005, 8.155, 2.012], [4.964, 1.019, 9.127], [0.009, 1.161, 3.756], [4.923, 3.66, 9.758], [8.92, 10.286, 4.75], [0.911, 2.057, 6.299], [2.087, 8.029, 0.888], [2.196, 2.259, 9.151], [10.254, 6.354, 3.084], [1.984, 10.626, 1.419], [5.809, 0.259, 2.766], [6.785, 5.884, 7.664], [4.644, 4.73, 1.609], [6.28, 2.78, 7.479], [8.834, 1.894, 6.308], [10.414, 9.113, 2.457], [3.352, 2.315, 1.097], [7.289, 8.365, 9.223], [2.95, 10.612, 7.052], [4.959, 3.05, 3.495], [9.659, 10.008, 10.017], [10.103, 4.84, 10.053], [3.758, 3.131, 6.761], [7.628, 2.089, 3.203], [0.837, 9.39, 4.828], [3.939, 5.239, 4.97], [9.745, 7.546, 8.223], [1.135, 6.695, 5.377], [2.27, 3.484, 3.653], [7.414, 8.544, 3.227], [2.809, 6.042, 2.749], [9.595, 4.929, 6.977], [7.781, 3.403, 9.432], [6.002, 6.12, 3.179], [5.732, 0.937, 5.4], [10.125, 3.584, 4.399], [10.334, 10.247, 7.263], [4.068, 5.901, 7.624], [6.192, 2.181, 0.574], [1.917, 5.007, 9.963], [0.581, 2.763, 1.475], [2.955, 8.773, 3.281], [3.68, 7.949, 5.733], [3.273, 0.823, 4.07], [8.779, 1.426, 0.948], [1.87, 10.139, 9.416], [7.283, 6.577, 0.769], [9.065, 7.496, 5.446], [1.899, 7.854, 7.695]], "Zn": [[7.97, 7.278, 7.183], [7.251, 2.172, 5.212], [8.234, 3.673, 7.522]]}}, "run_times": ["melt and quench on the learned potential PET-MAD-S 1.6 (with VASP's single points, to correct its pressure), 6 runs (98 to 103 atoms): 2,765 to 3,680 s each on 16 vCPUs (AMD EPYC, Intel Xeon).", "r²SCAN+rVV10 relaxation in VASP, 6 runs (98 to 103 atoms): 780 to 6,049 s each on 16 vCPUs (AMD EPYC, Intel Xeon).", "r²SCAN response to a field in VASP, 4 runs (101 to 103 atoms): 1,112 to 3,209 s each on 16 vCPUs (AMD EPYC, Intel Xeon).", "r²SCAN+rVV10 force constants in VASP, 4 runs (101 to 103 atoms): 1,225 to 1,647 s each on 16 vCPUs (AMD EPYC, Intel Xeon).", "r²SCAN+rVV10 elastic constants in VASP, 6 runs (98 to 103 atoms): 2,167 to 3,876 s each on 16 vCPUs (AMD EPYC, Intel Xeon).", "HSE06 levels in VASP, 4 runs (101 to 103 atoms): 163 to 329 s each on 16 vCPUs (AMD EPYC, Intel Xeon).", "r²SCAN optical spectrum in VASP, 4 runs (101 to 103 atoms): 808 to 1,543 s each on 16 vCPUs (AMD EPYC, Intel Xeon)."]}